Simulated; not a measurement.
{"formula": "Rb2CoSe2", "space_group": "Ibam", "property": "lattice thermal conductivity", "of": {"temperature_K": 600}, "method": {"name": "the phonons' Boltzmann equation with three-phonon, four-phonon and isotope scattering but none by spins, and wave-like tunnelling between branches, on forces from r²SCAN+rVV10", "program": "The DFT code, phono3py 4.13 and FourPhonon 1.3, with our own scripts for the force constants", "known_error": "In our tests near 300 K, some in PBEsol, crystals that were too anharmonic for this method or had imaginary modes came out at 0.3 to 4 times the measured value."}, "notes": ["The crystal is taken as perfectly ordered, and any mixing of its elements on one kind of site, as in a solid solution, would usually lower the conductivity, and greatly if their masses differ widely.", "The forces are those of the antiferromagnetic state that was calculated, at 0 K. Heat that the spins carry is left out, and so is their scattering of phonons. That scattering would lower the lattice's part, above all where the spins are disordered. In our test at 300 K, MnF₂, MnO and MnTe, and NiO and Fe₂O₃ with a U, came out at 0.7 to 1.4 times their measured conductivities, but Cr₂O₃ at 3.4 times.", "Wavevectors q are in the reciprocal axes of the conventional cell. After ≡ comes the shortest equivalent one.", "The remaining notes are on the crystal's structure and ground state.", "Without a U, the gap in r²SCAN+rVV10 of a compound with moments on an open d shell can be several times too narrow.", "r²SCAN+rVV10 can choose the wrong magnetic order, or give one to a crystal that really has none."], "caution": "Some of these results are doubtful; see the notes after them.", "values": {"conductivity_W_per_m_K": null}, "structure": {"cell": {"a": 7.102, "b": 13.575, "c": 6.419}, "sites": [["Rb", "8j", 0.166, 0.3538, 0], ["Co", "4a", 0, 0, 0.25], ["Se", "8j", 0.1782, 0.099, 0]], "relaxed_in": "r²SCAN+rVV10", "starting_structure": "a calculated one from the Materials Project"}, "ground_state": {"method": "r²SCAN+rVV10", "program": "dft", "energy_above_hull_meV_per_atom": 0, "magnetic_order": "antiferromagnetic"}, "notes_on_the_results": {"notes": ["The conductivity isn't settled, since in displacements as large as thermal motion's at 600 K the cubic forces are 37.7% of the harmonic ones, and we trust force constants of the lattice at rest only up to 30%. Its phonons' widths are on average 6.9% of their frequencies. The fitted force constants give no imaginary phonon.", "The solution itself came to 0.61 W/(m K), as a mean over directions. That and the figures below may be far off, and count as no values. In our tests, crystals that were too anharmonic mostly came out at 0.4 to 0.9 times their measured conductivities, but CuI at 4 times. The force constants were fitted to the forces in 128 randomly displaced supercells, with Born charges found by perturbation theory with PBEsol+U, on the crystal as relaxed in that, with a U of 3.32 eV on Co.", "By direction, the solution came to 0.50 W/(m K) along a, 0.45 along b and 0.90 along c.", "The heat capacity is 1.33 MJ/(m³ K). In displacements as large as classical thermal motion's, the cubic forces are 38% of the harmonic ones. The strongest bonds set that figure, which says little of a loosely held atom. Over all the modes, most of which carry little heat, the phonons' widths are on average 6.9% of their frequencies, and would be 4.5% without four-phonon scattering. Four-phonon collisions make 18% of the scattering of those that carry the heat.", "Half of the heat is carried by phonons below 31 cm⁻¹, and nine tenths below 80, in a spectrum that reaches 239 and whose widest gap runs from 121 to 160. Half is carried by free paths of over 6.5 nm, in modes that hold 1.5% of the heat capacity. Half is carried by phonons that are faster than 1.5 km/s, and half by those that live longer than 3.3 ps. These medians follow whichever modes still carry the heat, so more scattering can raise them. Those figures are of the mean over directions. In the worst one, half of the heat is carried by modes that hold 0.81% of the heat capacity, and the carriers' velocities have a median component that way of 1.1 km/s, and their lifetimes a median of 2.4 ps. In the best, those are 1.0%, 1.3 km/s and 2.8 ps.", "By frequency, in steps of 10 cm⁻¹ from zero, the shares of the heat are 10, 19, 19, 18, 9, 6, 4, 5, 4 and 2%, with 4% above 100. By branch, counted from the lowest at each wavevector, the first 6 carry 26, 27, 24, 4, 1 and 1%, and the other 24 together 18%.", "These are the 8 modes with the largest shares of the heat on this mesh of 990 wavevectors, each with its number of equivalent wavevectors, its frequency, speed and lifetime, and their joint share: branch 3 at q = (1/9, 1/5, 1/11), ×8, 24 cm⁻¹, 2.8 km/s, 7.5 ps, 1.9%; branch 3 at q = (0, 0, 1/11), ×2, 17 cm⁻¹, 3.6 km/s, 14 ps, 1.9%; branch 3 at q = (1/9, 0, 1/11), ×4, 22 cm⁻¹, 3.1 km/s, 9.0 ps, 1.7%; branch 3 at q = (0, 1/5, 1/11), ×4, 19 cm⁻¹, 2.8 km/s, 11 ps, 1.5%; branch 2 at q = (0, 0, 1/11), ×2, 8 cm⁻¹, 1.7 km/s, 48 ps, 1.3%; branch 1 at q = (1/9, 0, 1/11), ×4, 8 cm⁻¹, 1.4 km/s, 38 ps, 1.3%; branch 1 at q = (1/9, 1/5, 0), ×4, 9 cm⁻¹, 1.5 km/s, 30 ps, 1.3%; branch 2 at q = (1/9, 0, 0), ×2, 8 cm⁻¹, 1.6 km/s, 43 ps, 1.2%. The modes nearest Γ also stand for the longer waves that the mesh misses, so their shares, and those of the lowest frequencies, depend on the mesh. The four-phonon rates are sampled at random, so the lifetime and share of a mode that is scattered mostly that way can be far off.", "It would be 20% higher without four-phonon scattering, the same with one isotope of each element, and the same by relaxation times, which treat every collision as resisting the flow. Tunnelling between modes gives 24% of it, or 0.15 W/(m K), which is left out of the shares of the heat above. Our own correction for the longest sound waves, which phono3py's mesh samples poorly, gives 7% of the conductivity. In grains of 100 nm, whose walls scatter every phonon, it is 0.56 W/(m K), or 92% as much. That includes 0.15 W/(m K) of tunnelling, which was calculated again with the walls' scattering added to the modes' widths. Of the heat in those grains, tunnelling aside, half is carried below 34 cm⁻¹ and nine tenths below 82, and the lowest three branches carry 73%. With tunnelling, the conductivity within such a grain is 0.44 W/(m K) along a, 0.41 along b and 0.82 along c. Tunnelling isn't calculated again for the mean values without four-phonon scattering and with one isotope of each element, but is held at 0.15 W/(m K).", "By the fitted force constants, the lowest optical mode at Γ is 59 cm⁻¹, with 63% of its kinetic energy on Se and 37% on Rb; and the lowest mode of the waves that double the cell, at the zone-boundary point q = (0, 0, 1) ≡ (0, 1, 0), is 14 cm⁻¹, moving the atoms mostly along c, with 43% of its kinetic energy on Se, 40% on Rb and 16% on Co. Under 40 cm⁻¹ the fit can be off by tens of cm⁻¹, and can hide a weak instability. A mode can be low because its atoms are heavy, so these shares needn't show which atom is held most loosely.", "At 600 K its phonons are strongly damped. Heat then also shifts their frequencies, which is left out, and can change the value by a third or more.", "A separate calculation of its harmonic spectrum, by frozen waves, found no imaginary mode at its own wavevectors."]}, "run_times": {"this_property": ["Drawing of randomly displaced supercells: 1 s on 4 vCPUs (AMD EPYC).", "r²SCAN+rVV10 single point, 132 runs (spin-polarised): from 12 s (30 atoms, 6 k-points) to 91 s (50 atoms, 12 k-points) on 16 vCPUs (AMD EPYC), summing to 73 min.", "PBEsol+U single point, 5 runs (10 atoms, spin-polarised): from 8 s (16 k-points, light settings) to 32 s (128 k-points) on 4 vCPUs (AMD EPYC), summing to 80 s.", "PBEsol+U search for the lowest filling of the orbitals, 2 runs (10 atoms, 12 k-points, spin-polarised, light settings): 10 to 28 s each on 4 vCPUs (AMD EPYC).", "PBEsol+U relaxation (10 atoms, 32 k-points, spin-polarised, 4 steps): 23 s on 4 vCPUs (AMD EPYC).", "PBEsol+U single point with band energies, 2 runs (10 atoms, 128 k-points, spin-polarised): 22 s (bands at 60 k-points) and 27 s (bands at 52 k-points) on 16 vCPUs (AMD EPYC).", "PBEsol+U single point with band energies (10 atoms, 128 k-points, bands at 15 k-points, spin-polarised): 33 s on 4 vCPUs (AMD EPYC).", "PBEsol+U DFPT permittivity and Born charges with their ground state (10 atoms, 48 k-points, further k-points of its own for the field's response, spin-polarised): 58 s on 16 vCPUs (AMD EPYC).", "phono3py and FourPhonon, phonon Boltzmann transport with three-phonon scattering and randomly sampled four-phonon processes, after a fit of force constants to given forces (10 atoms, 990 three-phonon q-points): 3.6 min on 16 vCPUs (AMD EPYC).", "Together these used 21 vCPU-hours."]}}